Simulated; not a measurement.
{"formula": "Cs3Sb2Cl9", "space_group": "P321", "property": "relaxed structure and ground state", "method": {"name": "r²SCAN", "program": "ABINIT 10.8.3", "in_general": "The crystal is relaxed with density functional theory in ABINIT, a plane-wave PAW code, using r²SCAN, a meta-GGA functional, with spin. DFT starts from a learned potential's guess (PET-MAD or PET-OMat) where that lies near the starting structure, and from the starting structure too where the guess goes far. A few collinear magnetic orders are tried wherever a moment survives, and the relaxation keeps the starting symmetry unless such an order lowers it. All this is at 0 K, for perfectly ordered crystals, without zero-point energy, spin–orbit coupling, a Hubbard U or long-range dispersion forces. ABINIT's PAW files are the JTH set, which was made with PBE."}, "structure": {"cell": {"a": 7.664, "c": 9.362}, "sites": [["Cs", "1a", 0, 0, 0], ["Cs", "2d", "1/3", "2/3", 0.3316], ["Sb", "2d", "1/3", "2/3", 0.8141], ["Cl", "3e", 0.4943, 0, 0], ["Cl", "6g", 0.1727, 0.8213, 0.6657]], "relaxed_in": "r²SCAN", "starting_structure": "a measured one from the Crystallography Open Database", "before_relaxation": {"space_group": "P321", "cell": {"a": 7.633, "c": 9.345}, "sites": [["Cs", "1a", 0, 0, 0], ["Cs", "2d", "1/3", "2/3", 0.3241], ["Sb", "2d", "1/3", "2/3", 0.8139], ["Cl", "3e", 0.4706, 0, 0], ["Cl", "6g", 0.1517, 0.7947, 0.6781]]}}, "values": {"volume_Å3_per_atom": 34.02, "density_g_per_cm3": 3.35, "formation_energy_eV_per_atom": -1.644, "band_gap_eV": 2.55, "least_direct_gap_eV": 2.66, "magnetic_order": "none"}, "measured": ["Measured at an unlisted temperature: a = 7.633 Å and c = 9.345 Å (Zeitschrift für Kristallographie 134, 142, 1971; COD 8104220). The relaxed volume is 1.0% larger. In the measured cell, the relaxed fractional coordinates put every atom within 0.22 Å of its measured place."], "notes_on_the_results": {"notes": ["Relaxed Cs₃Sb₂Cl₉: space group P321, which is within 0.1 Å of space group P-3m1, 14 atoms in the primitive cell, 34.02 Å³ per atom, 3.35 g/cm³", "Neighbours: Cs1 has 12 Cl (3 at 3.79, 3 at 3.88 and 6 at 3.90 Å) [CsCl₁₂ cuboctahedron]. Cs2 has 12 Cl (3 at 3.76, 6 at 3.81 and 3 at 3.86 Å) [CsCl₁₂ cuboctahedron]. Sb has 6 Cl (3 at 2.51 and 3 at 2.82 Å). Cl1 has 2 Sb at 2.82 Å (178° apart) and 4 Cs (1 at 3.79, 2 at 3.81 and 1 at 3.88 Å). Cl2 has 1 Sb at 2.51 Å and 4 Cs at 3.76 to 3.90 Å.", "DFT ends in this structure both from the starting structure and from a learned potential's guess.", "Formation energy: −1.644 eV per atom, from bcc Cs (space group Im-3m), rhombohedral Sb (space group R-3m) and Cl₂ molecules.", "Magnetism: no moments survive from a start with parallel spins.", "Band gap (r²SCAN): 2.55 eV, indirect, from Γ to a point near k = (0, 0.11, 0.44). The least direct gap is 2.66 eV, at Γ. Here k is in the reciprocal axes of the conventional cell."]}, "run_times": {"this_calculation": ["ABINIT, r²SCAN single point, 2 runs (14 atoms, 18 k-points, spin-polarised, light settings): 5.5 to 6.0 min each on 16 vCPUs (Intel Xeon).", "The learned potential PET-OMat, finite-difference Hessian to precondition DFT's relaxation, 3 runs (14 atoms): 10 to 11 s each on 4 vCPUs (AMD EPYC), summing to 31 s.", "ABINIT, r²SCAN relaxation, 3 runs (14 atoms): from 20 min (4×4×4 k-mesh, 3 steps) to 30 min (18 k-points, 9 steps) on 16 vCPUs (Intel Xeon), summing to 81 min.", "ABINIT, r²SCAN single point with band energies (14 atoms, 18 k-points, bands at 39 k-points): 6.4 min on 16 vCPUs (Intel Xeon).", "Together these used 26 vCPU-hours."]}}